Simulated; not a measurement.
{"material": "amorphous CaTiO₃ on GaN", "family": "amorphous insulators on GaN and silicon carbide", "design": {"channel": "GaN", "host": "Ca", "guest": "Ti", "share": 0.5, "nitrogen": 0}, "what": "one periodic stack of amorphous CaTiO₃ and GaN(0001), with two interfaces", "formula": "Ca22Ga120Ti22H18N120O75", "method": "Quenched from the melt with the learned potential PET-MAD, and partly relaxed in r²SCAN with the channel's inner planes held. The barriers use this stack's line-up, HSE06 edges for the channel, and dielectric-dependent PBE0 edges for the vibrating glass. The channel is two mirrored halves, whose backs are capped with hydrogen and face each other across a gap.", "check_against_measurements": {"summary": "Barriers for holes were compared with 18 photoemission values from three groups, mostly of simple oxides on GaN. A change of insulator within one group's values was 0.63 eV off, against 1.03 eV for predicting no change, but among the metal oxides alone it was hardly better than predicting no change. Barriers for electrons failed the same check (1.6 eV off, no better than no change), and oxynitrides, the interface's own dipole and the other properties are unchecked.", "properties": {"barrier for holes": {"bar": "missed, with an error in a change of 0.63 eV, where 0.5 was allowed and predicting no change gives 1.03", "least_change_taken_as_resolved": "0.65 eV"}}, "failed": {"barrier for electrons": "an error in a change of 1.63 eV, against a bar of 0.50 and 1.60 for predicting no change"}}, "known_limit": "Against 12 measured cases on GaN and SiC, ten of this method's conduction edges were within about 0.8 eV, as often high as low. MgO's was about 3 eV too low, and that of an oxide of Al and Ti 1.5 eV too high. So a change in the barrier for electrons between insulators was no better than predicting none.", "caveats": ["By our own rule, a cell is partly crystallised if its cations' strongest Bragg peak is over half a perfect crystal's. Glassy ones have 0.15 to 0.4 of it, and some lie between.", "The hybrid's gaps of these glasses can miss those of real films by about 2 eV either way. Silica's is 9.9 eV against a measured 8.9 (Afanas'ev and Stesmans, 2000), and MgO's barriers on GaN are 2.3 eV for holes and 0.1 for electrons, against a measured 1.2 and 2.8 (Supardan and colleagues, 2019)."], "against_photoemission": "This very pair wasn't compared. In the check's TiO₂ on GaN, the insulator's conduction edge over the channel's valence edge is 0.53 eV above one group's measured value, and the barrier for holes is 0.34 eV above one group's measured value. This design may miss by another amount.", "quench_ps": 13.8, "partly_crystallised": false, "strongest_bragg_peak_of_the_cations": 0.207, "barriers_ev": {"electrons": 1.426, "holes": 1.153}, "r2scan_gap_at_one_k_point_ev": 2.3, "largest_force_left_ev_angstrom": 0.052, "structure_from_learned_potential": {"lattice_angstrom": [[9.567, 5.524, 0.0], [-9.567, 5.524, 0.0], [0.0, 0.0, 47.491]], "sites_fractional": [["Ga", 0.0033, 0.499, 0.5889], ["Ga", 0.172, 0.8305, 0.5895], ["Ga", 0.0028, 0.9986, 0.5918], ["Ga", 0.168, 0.3301, 0.5905], ["Ga", 0.3369, 0.6671, 0.5897], ["Ga", 0.3353, 0.1624, 0.5941], ["Ga", 0.5034, 0.4974, 0.5916], ["Ga", 0.67, 0.8325, 0.5826], ["Ga", 0.5083, 0.0012, 0.5933], ["Ga", 0.6706, 0.336, 0.5933], ["Ga", 0.8392, 0.6668, 0.5909], ["Ga", 0.8353, 0.1677, 0.5912], ["N", 0.1703, 0.6642, 0.5757], ["N", 0.3401, 0.9989, 0.5782], ["N", 0.1698, 0.1633, 0.5776], ["N", 0.3367, 0.4987, 0.5782], ["N", 0.5034, 0.8336, 0.5766], ["N", 0.5012, 0.3302, 0.5783], ["N", 0.6694, 0.6647, 0.5768], ["N", 0.8367, 0.0007, 0.5771], ["N", 0.671, 0.17, 0.578], ["N", 0.8362, 0.4999, 0.5772], ["N", 0.0038, 0.8339, 0.5777], ["N", 0.0028, 0.3317, 0.5767], ["Ga", 0.1667, 0.6664, 0.5354], ["Ga", 0.3348, 0.0009, 0.537], ["Ga", 0.168, 0.1661, 0.5367], ["Ga", 0.3337, 0.4995, 0.5365], ["Ga", 0.4985, 0.8341, 0.5353], ["Ga", 0.4999, 0.3317, 0.5371], ["Ga", 0.6667, 0.6641, 0.5353], ["Ga", 0.8362, 0.0026, 0.5354], ["Ga", 0.667, 0.1676, 0.537], ["Ga", 0.8329, 0.499, 0.5363], ["Ga", 0.0005, 0.8336, 0.5364], ["Ga", 0.0006, 0.3332, 0.536], ["N", 0.0, 0.5, 0.5226], ["N", 0.1667, 0.8333, 0.5226], ["N", 0.0, 0.0, 0.5226], ["N", 0.1667, 0.3333, 0.5226], ["N", 0.3333, 0.6667, 0.5226], ["N", 0.3333, 0.1667, 0.5226], ["N", 0.5, 0.5, 0.5226], ["N", 0.6667, 0.8333, 0.5226], ["N", 0.5, 0.0, 0.5226], ["N", 0.6667, 0.3333, 0.5226], ["N", 0.8333, 0.6667, 0.5226], ["N", 0.8333, 0.1667, 0.5226], ["Ga", 0.0, 0.5, 0.4814], ["Ga", 0.1667, 0.8333, 0.4814], ["Ga", 0.0, 0.0, 0.4814], ["Ga", 0.1667, 0.3333, 0.4814], ["Ga", 0.3333, 0.6667, 0.4814], ["Ga", 0.3333, 0.1667, 0.4814], ["Ga", 0.5, 0.5, 0.4814], ["Ga", 0.6667, 0.8333, 0.4814], ["Ga", 0.5, 0.0, 0.4814], ["Ga", 0.6667, 0.3333, 0.4814], ["Ga", 0.8333, 0.6667, 0.4814], ["Ga", 0.8333, 0.1667, 0.4814], ["N", 0.1667, 0.6667, 0.4679], ["N", 0.3333, 1.0, 0.4679], ["N", 0.1667, 0.1667, 0.4679], ["N", 0.3333, 0.5, 0.4679], ["N", 0.5, 0.8333, 0.4679], ["N", 0.5, 0.3333, 0.4679], ["N", 0.6667, 0.6667, 0.4679], ["N", 0.8333, 1.0, 0.4679], ["N", 0.6667, 0.1667, 0.4679], ["N", 0.8333, 0.5, 0.4679], ["N", 0.0, 0.8333, 0.4679], ["N", 1.0, 0.3333, 0.4679], ["Ga", 0.1667, 0.6667, 0.4267], ["Ga", 0.3333, 1.0, 0.4267], ["Ga", 0.1667, 0.1667, 0.4267], ["Ga", 0.3333, 0.5, 0.4267], ["Ga", 0.5, 0.8333, 0.4267], ["Ga", 0.5, 0.3333, 0.4267], ["Ga", 0.6667, 0.6667, 0.4267], ["Ga", 0.8333, 1.0, 0.4267], ["Ga", 0.6667, 0.1667, 0.4267], ["Ga", 0.8333, 0.5, 0.4267], ["Ga", 0.0, 0.8333, 0.4267], ["Ga", 1.0, 0.3333, 0.4267], ["N", 0.0, 0.5, 0.4133], ["N", 0.1667, 0.8333, 0.4133], ["N", 0.0, 0.0, 0.4133], ["N", 0.1667, 0.3333, 0.4133], ["N", 0.3333, 0.6667, 0.4133], ["N", 0.3333, 0.1667, 0.4133], ["N", 0.5, 0.5, 0.4133], ["N", 0.6667, 0.8333, 0.4133], ["N", 0.5, 0.0, 0.4133], ["N", 0.6667, 0.3333, 0.4133], ["N", 0.8333, 0.6667, 0.4133], ["N", 0.8333, 0.1667, 0.4133], ["Ga", 0.0, 0.5, 0.3721], ["Ga", 0.1667, 0.8333, 0.3721], ["Ga", 0.0, 0.0, 0.3721], ["Ga", 0.1667, 0.3333, 0.3721], ["Ga", 0.3333, 0.6667, 0.3721], ["Ga", 0.3333, 0.1667, 0.3721], ["Ga", 0.5, 0.5, 0.3721], ["Ga", 0.6667, 0.8333, 0.3721], ["Ga", 0.5, 0.0, 0.3721], ["Ga", 0.6667, 0.3333, 0.3721], ["Ga", 0.8333, 0.6667, 0.3721], ["Ga", 0.8333, 0.1667, 0.3721], ["N", 0.1667, 0.6667, 0.3586], ["N", 0.3333, 1.0, 0.3586], ["N", 0.1667, 0.1667, 0.3586], ["N", 0.3333, 0.5, 0.3586], ["N", 0.5, 0.8333, 0.3586], ["N", 0.5, 0.3333, 0.3586], ["N", 0.6667, 0.6667, 0.3586], ["N", 0.8333, 1.0, 0.3586], ["N", 0.6667, 0.1667, 0.3586], ["N", 0.8333, 0.5, 0.3586], ["N", 0.0, 0.8333, 0.3586], ["N", 1.0, 0.3333, 0.3586], ["H", 0.3333, 1.0, 0.3371], ["H", 0.1667, 0.1667, 0.3371], ["H", 0.3333, 0.5, 0.3371], ["H", 0.5, 0.8333, 0.3371], ["H", 0.6667, 0.6667, 0.3371], ["H", 0.6667, 0.1667, 0.3371], ["H", 0.8333, 0.5, 0.3371], ["H", 0.0, 0.8333, 0.3371], ["H", 1.0, 0.3333, 0.3371], ["Ga", 0.9994, 0.5064, 0.9988], ["Ga", 0.1731, 0.8332, 0.0006], ["Ga", 0.9991, 0.9965, 0.0068], ["Ga", 0.1645, 0.3336, 0.9978], ["Ga", 0.3319, 0.6666, 0.0007], ["Ga", 0.3353, 0.1669, 0.0019], ["Ga", 0.4989, 0.4952, 0.0009], ["Ga", 0.6606, 0.828, 0.9991], ["Ga", 0.499, 0.9983, 0.0001], ["Ga", 0.666, 0.3254, 0.9988], ["Ga", 0.8313, 0.6616, 0.9981], ["Ga", 0.829, 0.1637, 0.9971], ["N", 0.1666, 0.6663, 0.0147], ["N", 0.3344, 0.0009, 0.0143], ["N", 0.1644, 0.1672, 0.0136], ["N", 0.3304, 0.4967, 0.013], ["N", 0.5003, 0.8329, 0.0144], ["N", 0.5028, 0.331, 0.0143], ["N", 0.6669, 0.6649, 0.0126], ["N", 0.8308, 0.9962, 0.0124], ["N", 0.6667, 0.161, 0.014], ["N", 0.8284, 0.4969, 0.0133], ["N", 0.9997, 0.829, 0.0132], ["N", 0.9978, 0.3336, 0.0109], ["Ga", 0.1666, 0.6661, 0.055], ["Ga", 0.3341, 0.9999, 0.055], ["Ga", 0.168, 0.1688, 0.0553], ["Ga", 0.3328, 0.4998, 0.0543], ["Ga", 0.5, 0.8336, 0.0548], ["Ga", 0.5018, 0.3335, 0.0549], ["Ga", 0.6672, 0.6667, 0.0541], ["Ga", 0.8307, 0.9999, 0.0547], ["Ga", 0.6667, 0.1662, 0.0544], ["Ga", 0.8324, 0.4991, 0.0541], ["Ga", 0.9998, 0.8305, 0.0551], ["Ga", 0.9995, 0.3336, 0.0532], ["N", 0.0, 0.5, 0.0682], ["N", 0.1667, 0.8333, 0.0682], ["N", 0.0, 0.0, 0.0682], ["N", 0.1667, 0.3333, 0.0682], ["N", 0.3333, 0.6667, 0.0682], ["N", 0.3333, 0.1667, 0.0682], ["N", 0.5, 0.5, 0.0682], ["N", 0.6667, 0.8333, 0.0682], ["N", 0.5, 0.0, 0.0682], ["N", 0.6667, 0.3333, 0.0682], ["N", 0.8333, 0.6667, 0.0682], ["N", 0.8333, 0.1667, 0.0682], ["Ga", 0.0, 0.5, 0.1094], ["Ga", 0.1667, 0.8333, 0.1094], ["Ga", 0.0, 0.0, 0.1094], ["Ga", 0.1667, 0.3333, 0.1094], ["Ga", 0.3333, 0.6667, 0.1094], ["Ga", 0.3333, 0.1667, 0.1094], ["Ga", 0.5, 0.5, 0.1094], ["Ga", 0.6667, 0.8333, 0.1094], ["Ga", 0.5, 0.0, 0.1094], ["Ga", 0.6667, 0.3333, 0.1094], ["Ga", 0.8333, 0.6667, 0.1094], ["Ga", 0.8333, 0.1667, 0.1094], ["N", 0.1667, 0.6667, 0.1229], ["N", 0.3333, 1.0, 0.1229], ["N", 0.1667, 0.1667, 0.1229], ["N", 0.3333, 0.5, 0.1229], ["N", 0.5, 0.8333, 0.1229], ["N", 0.5, 0.3333, 0.1229], ["N", 0.6667, 0.6667, 0.1229], ["N", 0.8333, 1.0, 0.1229], ["N", 0.6667, 0.1667, 0.1229], ["N", 0.8333, 0.5, 0.1229], ["N", 0.0, 0.8333, 0.1229], ["N", 1.0, 0.3333, 0.1229], ["Ga", 0.1667, 0.6667, 0.1641], ["Ga", 0.3333, 1.0, 0.1641], ["Ga", 0.1667, 0.1667, 0.1641], ["Ga", 0.3333, 0.5, 0.1641], ["Ga", 0.5, 0.8333, 0.1641], ["Ga", 0.5, 0.3333, 0.1641], ["Ga", 0.6667, 0.6667, 0.1641], ["Ga", 0.8333, 1.0, 0.1641], ["Ga", 0.6667, 0.1667, 0.1641], ["Ga", 0.8333, 0.5, 0.1641], ["Ga", 0.0, 0.8333, 0.1641], ["Ga", 1.0, 0.3333, 0.1641], ["N", 0.0, 0.5, 0.1775], ["N", 0.1667, 0.8333, 0.1775], ["N", 0.0, 0.0, 0.1775], ["N", 0.1667, 0.3333, 0.1775], ["N", 0.3333, 0.6667, 0.1775], ["N", 0.3333, 0.1667, 0.1775], ["N", 0.5, 0.5, 0.1775], ["N", 0.6667, 0.8333, 0.1775], ["N", 0.5, 0.0, 0.1775], ["N", 0.6667, 0.3333, 0.1775], ["N", 0.8333, 0.6667, 0.1775], ["N", 0.8333, 0.1667, 0.1775], ["Ga", 0.0, 0.5, 0.2188], ["Ga", 0.1667, 0.8333, 0.2188], ["Ga", 0.0, 0.0, 0.2188], ["Ga", 0.1667, 0.3333, 0.2188], ["Ga", 0.3333, 0.6667, 0.2188], ["Ga", 0.3333, 0.1667, 0.2188], ["Ga", 0.5, 0.5, 0.2188], ["Ga", 0.6667, 0.8333, 0.2188], ["Ga", 0.5, 0.0, 0.2188], ["Ga", 0.6667, 0.3333, 0.2188], ["Ga", 0.8333, 0.6667, 0.2188], ["Ga", 0.8333, 0.1667, 0.2188], ["N", 0.1667, 0.6667, 0.2322], ["N", 0.3333, 1.0, 0.2322], ["N", 0.1667, 0.1667, 0.2322], ["N", 0.3333, 0.5, 0.2322], ["N", 0.5, 0.8333, 0.2322], ["N", 0.5, 0.3333, 0.2322], ["N", 0.6667, 0.6667, 0.2322], ["N", 0.8333, 1.0, 0.2322], ["N", 0.6667, 0.1667, 0.2322], ["N", 0.8333, 0.5, 0.2322], ["N", 0.0, 0.8333, 0.2322], ["N", 1.0, 0.3333, 0.2322], ["H", 0.3333, 1.0, 0.2537], ["H", 0.1667, 0.1667, 0.2537], ["H", 0.3333, 0.5, 0.2537], ["H", 0.5, 0.8333, 0.2537], ["H", 0.6667, 0.6667, 0.2537], ["H", 0.6667, 0.1667, 0.2537], ["H", 0.8333, 0.5, 0.2537], ["H", 0.0, 0.8333, 0.2537], ["H", 1.0, 0.3333, 0.2537], ["O", 0.7482, 0.8, 0.8953], ["O", 0.7022, 0.0421, 0.7871], ["O", 0.819, 0.5181, 0.6793], ["Ti", 0.2867, 0.8243, 0.7122], ["Ca", 0.9849, 0.2205, 0.9228], ["Ti", 0.9365, 0.8964, 0.8907], ["O", 0.1191, 0.7685, 0.7327], ["O", 0.3198, 0.6731, 0.7199], ["Ca", 0.6905, 0.6526, 0.8493], ["O", 0.1626, 0.7984, 0.6277], ["O", 0.1084, 0.6349, 0.8251], ["O", 0.4793, 0.3361, 0.8585], ["Ca", 0.6895, 0.5382, 0.7654], ["Ca", 0.1606, 0.4488, 0.8275], ["O", 0.213, 0.352, 0.7167], ["O", 0.8291, 0.4896, 0.8353], ["O", 0.6839, 0.3553, 0.632], ["Ti", 0.8981, 0.1426, 0.7858], ["Ti", 0.4471, 0.357, 0.8211], ["O", 0.3094, 0.221, 0.9108], ["O", 0.2528, 0.9504, 0.7932], ["O", 0.5761, 0.5191, 0.808], ["O", 0.8434, 0.6776, 0.9588], ["O", 0.5413, 0.3671, 0.679], ["Ca", 0.5086, 0.151, 0.6565], ["O", 0.9731, 0.0322, 0.7867], ["O", 0.4781, 0.2142, 0.8048], ["Ca", 0.0416, 0.9175, 0.8174], ["Ca", 0.5309, 0.7974, 0.7425], ["Ca", 0.7946, 0.1167, 0.7119], ["O", 0.818, 0.6567, 0.629], ["O", 0.16, 0.3067, 0.6292], ["O", 0.6709, 0.6648, 0.677], ["Ti", 0.5176, 0.3397, 0.8965], ["O", 0.1741, 0.321, 0.9578], ["O", 0.9419, 0.8032, 0.8582], ["Ca", 0.2423, 0.7565, 0.7748], ["Ti", 0.1724, 0.6504, 0.645], ["Ca", 0.8623, 0.3471, 0.6583], ["O", 0.4035, 0.9274, 0.7408], ["O", 0.4231, 0.7209, 0.9094], ["O", 0.3292, 0.184, 0.9638], ["Ti", 0.5784, 0.8979, 0.8103], ["Ti", 0.1873, 0.494, 0.7052], ["Ca", 0.2091, 0.2166, 0.8675], ["O", 0.4496, 0.7655, 0.7879], ["O", 0.0419, 0.887, 0.9196], ["O", 0.9225, 0.0082, 0.7194], ["O", 0.1826, 0.8561, 0.9623], ["O", 0.5405, 0.2031, 0.9117], ["O", 0.5225, 0.5002, 0.6301], ["O", 0.3413, 0.6942, 0.6282], ["O", 0.9326, 0.7882, 0.7005], ["Ti", 0.3664, 0.0396, 0.822], ["Ti", 0.6819, 0.533, 0.6512], ["O", 0.8174, 0.1386, 0.9589], ["O", 0.8332, 0.5198, 0.7323], ["Ca", 0.8218, 0.4513, 0.9301], ["O", 0.5605, 0.3371, 0.7383], ["O", 0.9689, 0.2212, 0.6812], ["O", 0.4398, 0.4702, 0.9109], ["O", 0.5501, 0.0056, 0.6302], ["Ti", 0.0113, 0.1654, 0.6475], ["Ti", 0.6759, 0.1508, 0.9353], ["O", 0.7016, 0.7262, 0.7382], ["Ca", 0.6524, 0.6455, 0.932], ["Ti", 0.1052, 0.1548, 0.711], ["Ti", 0.7587, 0.7993, 0.7036], ["Ca", 0.3419, 0.3459, 0.6584], ["O", 0.4937, 0.9913, 0.961], ["O", 0.6035, 0.9829, 0.9164], ["O", 0.0022, 0.5627, 0.963], ["O", 0.1918, 0.0879, 0.7329], ["O", 0.9396, 0.2627, 0.8145], ["Ti", 0.9653, 0.6431, 0.7038], ["Ti", 0.4889, 0.8268, 0.9435], ["Ti", 0.9256, 0.4231, 0.7516], ["O", 0.0644, 0.5315, 0.7743], ["O", 0.2728, 0.3251, 0.8216], ["O", 0.3301, 0.1469, 0.6325], ["Ca", 0.3922, 0.1267, 0.7529], ["O", 0.3407, 0.698, 0.9632], ["O", 0.1231, 0.7008, 0.6802], ["O", 0.1912, 0.4234, 0.8763], ["O", 0.6511, 0.8884, 0.7], ["O", 0.9958, 0.0802, 0.8872], ["O", 0.4715, 0.627, 0.8599], ["O", 0.8684, 0.1767, 0.6293], ["O", 0.6779, 0.8545, 0.8327], ["Ca", 0.1367, 0.9422, 0.6564], ["O", 0.9084, 0.2454, 0.7527], ["O", 0.4877, 0.4707, 0.9627], ["O", 0.3712, 0.9309, 0.6817], ["O", 0.6276, 0.8065, 0.9605], ["O", 0.0255, 0.5065, 0.628], ["Ca", 0.6, 0.87, 0.8777], ["O", 0.9888, 0.9991, 0.6308], ["Ti", 0.6634, 0.3783, 0.7062], ["Ca", 0.3178, 0.035, 0.9312], ["Ca", 0.7192, 0.2596, 0.8185], ["Ti", 0.3642, 0.5557, 0.8892], ["O", 0.2467, 0.0436, 0.8457], ["Ca", 0.5089, 0.8401, 0.6601], ["Ti", 0.3342, 0.33, 0.9438], ["O", 0.6875, 0.2348, 0.6955], ["O", 0.2232, 0.5262, 0.6693], ["O", 0.6785, 0.293, 0.9616], ["O", 0.1508, 0.1376, 0.6755], ["O", 0.9286, 0.7114, 0.7904], ["O", 0.685, 0.4944, 0.9007], ["Ca", 0.9974, 0.8887, 0.7486], ["Ca", 0.9982, 0.6335, 0.8663], ["O", 0.5048, 0.9912, 0.8325], ["Ti", 0.0253, 0.7286, 0.943], ["Ti", 0.9428, 0.5663, 0.8044], ["O", 0.0145, 0.4706, 0.7145], ["O", 0.8163, 0.2637, 0.9121], ["O", 0.0182, 0.6379, 0.9114], ["O", 0.802, 0.4067, 0.7817]]}, "structure_after_r2scan": {"lattice_angstrom": [[9.567, 5.524, 0.0], [-9.567, 5.524, 0.0], [0.0, 0.0, 47.491]], "sites_fractional": [["Ga", 0.0011, 0.5005, 0.5889], ["Ga", 0.1696, 0.8322, 0.59], ["Ga", 0.0006, 0.0006, 0.5918], ["Ga", 0.1653, 0.3315, 0.5903], ["Ga", 0.3343, 0.6686, 0.5906], ["Ga", 0.3329, 0.1651, 0.5937], ["Ga", 0.5015, 0.4991, 0.5914], ["Ga", 0.6684, 0.8337, 0.5832], ["Ga", 0.5057, 0.0039, 0.5934], ["Ga", 0.6684, 0.3379, 0.5934], ["Ga", 0.8366, 0.6679, 0.5909], ["Ga", 0.8333, 0.1695, 0.5908], ["N", 0.1687, 0.6661, 0.576], ["N", 0.3373, 0.0006, 0.5783], ["N", 0.1673, 0.1652, 0.5775], ["N", 0.3345, 0.5008, 0.5783], ["N", 0.5014, 0.8351, 0.5772], ["N", 0.4996, 0.3322, 0.5782], ["N", 0.6676, 0.666, 0.5767], ["N", 0.835, 0.0022, 0.5771], ["N", 0.6688, 0.1714, 0.5779], ["N", 0.8344, 0.5015, 0.5772], ["N", 0.0018, 0.8355, 0.5778], ["N", 0.0009, 0.3337, 0.5766], ["Ga", 0.1667, 0.6667, 0.5357], ["Ga", 0.3344, 0.0011, 0.5372], ["Ga", 0.1678, 0.1664, 0.5367], ["Ga", 0.3334, 0.4999, 0.5367], ["Ga", 0.4982, 0.8342, 0.5357], ["Ga", 0.4997, 0.332, 0.5372], ["Ga", 0.6666, 0.6644, 0.5354], ["Ga", 0.8359, 0.0026, 0.5355], ["Ga", 0.6666, 0.1679, 0.537], ["Ga", 0.8326, 0.4992, 0.5364], ["Ga", 0.0004, 0.8338, 0.5366], ["Ga", 0.0004, 0.3335, 0.536], ["N", 0.0, 0.5, 0.5226], ["N", 0.1667, 0.8333, 0.5226], ["N", 0.0, 0.0, 0.5226], ["N", 0.1667, 0.3333, 0.5226], ["N", 0.3333, 0.6667, 0.5226], ["N", 0.3333, 0.1667, 0.5226], ["N", 0.5, 0.5, 0.5226], ["N", 0.6667, 0.8333, 0.5226], ["N", 0.5, 0.0, 0.5226], ["N", 0.6667, 0.3333, 0.5226], ["N", 0.8333, 0.6667, 0.5226], ["N", 0.8333, 0.1667, 0.5226], ["Ga", 0.0, 0.5, 0.4814], ["Ga", 0.1667, 0.8333, 0.4814], ["Ga", 0.0, 0.0, 0.4814], ["Ga", 0.1667, 0.3333, 0.4814], ["Ga", 0.3333, 0.6667, 0.4814], ["Ga", 0.3333, 0.1667, 0.4814], ["Ga", 0.5, 0.5, 0.4814], ["Ga", 0.6667, 0.8333, 0.4814], ["Ga", 0.5, 0.0, 0.4814], ["Ga", 0.6667, 0.3333, 0.4814], ["Ga", 0.8333, 0.6667, 0.4814], ["Ga", 0.8333, 0.1667, 0.4814], ["N", 0.1667, 0.6667, 0.4679], ["N", 0.3333, 1.0, 0.4679], ["N", 0.1667, 0.1667, 0.4679], ["N", 0.3333, 0.5, 0.4679], ["N", 0.5, 0.8333, 0.4679], ["N", 0.5, 0.3333, 0.4679], ["N", 0.6667, 0.6667, 0.4679], ["N", 0.8333, 1.0, 0.4679], ["N", 0.6667, 0.1667, 0.4679], ["N", 0.8333, 0.5, 0.4679], ["N", 0.0, 0.8333, 0.4679], ["N", 1.0, 0.3333, 0.4679], ["Ga", 0.1667, 0.6667, 0.4267], ["Ga", 0.3333, 1.0, 0.4267], ["Ga", 0.1667, 0.1667, 0.4267], ["Ga", 0.3333, 0.5, 0.4267], ["Ga", 0.5, 0.8333, 0.4267], ["Ga", 0.5, 0.3333, 0.4267], ["Ga", 0.6667, 0.6667, 0.4267], ["Ga", 0.8333, 1.0, 0.4267], ["Ga", 0.6667, 0.1667, 0.4267], ["Ga", 0.8333, 0.5, 0.4267], ["Ga", 0.0, 0.8333, 0.4267], ["Ga", 1.0, 0.3333, 0.4267], ["N", 0.0, 0.5, 0.4133], ["N", 0.1667, 0.8333, 0.4133], ["N", 0.0, 0.0, 0.4133], ["N", 0.1667, 0.3333, 0.4133], ["N", 0.3333, 0.6667, 0.4133], ["N", 0.3333, 0.1667, 0.4133], ["N", 0.5, 0.5, 0.4133], ["N", 0.6667, 0.8333, 0.4133], ["N", 0.5, 0.0, 0.4133], ["N", 0.6667, 0.3333, 0.4133], ["N", 0.8333, 0.6667, 0.4133], ["N", 0.8333, 0.1667, 0.4133], ["Ga", 0.0, 0.5, 0.3721], ["Ga", 0.1667, 0.8333, 0.3721], ["Ga", 0.0, 0.0, 0.3721], ["Ga", 0.1667, 0.3333, 0.3721], ["Ga", 0.3333, 0.6667, 0.3721], ["Ga", 0.3333, 0.1667, 0.3721], ["Ga", 0.5, 0.5, 0.3721], ["Ga", 0.6667, 0.8333, 0.3721], ["Ga", 0.5, 0.0, 0.3721], ["Ga", 0.6667, 0.3333, 0.3721], ["Ga", 0.8333, 0.6667, 0.3721], ["Ga", 0.8333, 0.1667, 0.3721], ["N", 0.1667, 0.6667, 0.3586], ["N", 0.3333, 1.0, 0.3586], ["N", 0.1667, 0.1667, 0.3586], ["N", 0.3333, 0.5, 0.3586], ["N", 0.5, 0.8333, 0.3586], ["N", 0.5, 0.3333, 0.3586], ["N", 0.6667, 0.6667, 0.3586], ["N", 0.8333, 1.0, 0.3586], ["N", 0.6667, 0.1667, 0.3586], ["N", 0.8333, 0.5, 0.3586], ["N", 0.0, 0.8333, 0.3586], ["N", 1.0, 0.3333, 0.3586], ["H", 0.3333, 1.0, 0.3371], ["H", 0.1667, 0.1667, 0.3371], ["H", 0.3333, 0.5, 0.3371], ["H", 0.5, 0.8333, 0.3371], ["H", 0.6667, 0.6667, 0.3371], ["H", 0.6667, 0.1667, 0.3371], ["H", 0.8333, 0.5, 0.3371], ["H", 0.0, 0.8333, 0.3371], ["H", 1.0, 0.3333, 0.3371], ["Ga", 0.9982, 0.5089, 0.9981], ["Ga", 0.171, 0.8357, 0.9979], ["Ga", 0.9987, 0.9973, 0.0064], ["Ga", 0.1651, 0.3357, 0.9979], ["Ga", 0.3308, 0.6685, 0.0012], ["Ga", 0.335, 0.1688, 0.0019], ["Ga", 0.5, 0.4976, 0.0002], ["Ga", 0.6592, 0.8298, 0.9989], ["Ga", 0.4987, 0.9995, 0.0021], ["Ga", 0.6666, 0.3264, 0.9999], ["Ga", 0.8279, 0.6597, 0.9987], ["Ga", 0.8306, 0.1647, 0.9981], ["N", 0.1651, 0.67, 0.014], ["N", 0.331, 0.0005, 0.014], ["N", 0.1641, 0.1685, 0.0134], ["N", 0.3313, 0.4988, 0.0128], ["N", 0.4998, 0.8332, 0.0149], ["N", 0.5031, 0.3332, 0.0142], ["N", 0.6656, 0.6671, 0.0127], ["N", 0.8302, 0.9966, 0.0126], ["N", 0.668, 0.1625, 0.0147], ["N", 0.8283, 0.497, 0.0138], ["N", 0.9986, 0.8293, 0.0126], ["N", 0.9986, 0.3362, 0.0108], ["Ga", 0.1661, 0.6671, 0.0544], ["Ga", 0.3327, 0.9992, 0.0548], ["Ga", 0.1678, 0.1689, 0.0552], ["Ga", 0.3331, 0.5, 0.0542], ["Ga", 0.5001, 0.8333, 0.0551], ["Ga", 0.5018, 0.3341, 0.0548], ["Ga", 0.6668, 0.6669, 0.054], ["Ga", 0.8306, 0.9996, 0.0547], ["Ga", 0.667, 0.1666, 0.0549], ["Ga", 0.8326, 0.4993, 0.0543], ["Ga", 1.0, 0.8305, 0.0546], ["Ga", 0.9998, 0.3345, 0.0532], ["N", 0.0, 0.5, 0.0682], ["N", 0.1667, 0.8333, 0.0682], ["N", 0.0, 0.0, 0.0682], ["N", 0.1667, 0.3333, 0.0682], ["N", 0.3333, 0.6667, 0.0682], ["N", 0.3333, 0.1667, 0.0682], ["N", 0.5, 0.5, 0.0682], ["N", 0.6667, 0.8333, 0.0682], ["N", 0.5, 0.0, 0.0682], ["N", 0.6667, 0.3333, 0.0682], ["N", 0.8333, 0.6667, 0.0682], ["N", 0.8333, 0.1667, 0.0682], ["Ga", 0.0, 0.5, 0.1094], ["Ga", 0.1667, 0.8333, 0.1094], ["Ga", 0.0, 0.0, 0.1094], ["Ga", 0.1667, 0.3333, 0.1094], ["Ga", 0.3333, 0.6667, 0.1094], ["Ga", 0.3333, 0.1667, 0.1094], ["Ga", 0.5, 0.5, 0.1094], ["Ga", 0.6667, 0.8333, 0.1094], ["Ga", 0.5, 0.0, 0.1094], ["Ga", 0.6667, 0.3333, 0.1094], ["Ga", 0.8333, 0.6667, 0.1094], ["Ga", 0.8333, 0.1667, 0.1094], ["N", 0.1667, 0.6667, 0.1229], ["N", 0.3333, 1.0, 0.1229], ["N", 0.1667, 0.1667, 0.1229], ["N", 0.3333, 0.5, 0.1229], ["N", 0.5, 0.8333, 0.1229], ["N", 0.5, 0.3333, 0.1229], ["N", 0.6667, 0.6667, 0.1229], ["N", 0.8333, 1.0, 0.1229], ["N", 0.6667, 0.1667, 0.1229], ["N", 0.8333, 0.5, 0.1229], ["N", 0.0, 0.8333, 0.1229], ["N", 1.0, 0.3333, 0.1229], ["Ga", 0.1667, 0.6667, 0.1641], ["Ga", 0.3333, 1.0, 0.1641], ["Ga", 0.1667, 0.1667, 0.1641], ["Ga", 0.3333, 0.5, 0.1641], ["Ga", 0.5, 0.8333, 0.1641], ["Ga", 0.5, 0.3333, 0.1641], ["Ga", 0.6667, 0.6667, 0.1641], ["Ga", 0.8333, 1.0, 0.1641], ["Ga", 0.6667, 0.1667, 0.1641], ["Ga", 0.8333, 0.5, 0.1641], ["Ga", 0.0, 0.8333, 0.1641], ["Ga", 1.0, 0.3333, 0.1641], ["N", 0.0, 0.5, 0.1775], ["N", 0.1667, 0.8333, 0.1775], ["N", 0.0, 0.0, 0.1775], ["N", 0.1667, 0.3333, 0.1775], ["N", 0.3333, 0.6667, 0.1775], ["N", 0.3333, 0.1667, 0.1775], ["N", 0.5, 0.5, 0.1775], ["N", 0.6667, 0.8333, 0.1775], ["N", 0.5, 0.0, 0.1775], ["N", 0.6667, 0.3333, 0.1775], ["N", 0.8333, 0.6667, 0.1775], ["N", 0.8333, 0.1667, 0.1775], ["Ga", 0.0, 0.5, 0.2188], ["Ga", 0.1667, 0.8333, 0.2188], ["Ga", 0.0, 0.0, 0.2188], ["Ga", 0.1667, 0.3333, 0.2188], ["Ga", 0.3333, 0.6667, 0.2188], ["Ga", 0.3333, 0.1667, 0.2188], ["Ga", 0.5, 0.5, 0.2188], ["Ga", 0.6667, 0.8333, 0.2188], ["Ga", 0.5, 0.0, 0.2188], ["Ga", 0.6667, 0.3333, 0.2188], ["Ga", 0.8333, 0.6667, 0.2188], ["Ga", 0.8333, 0.1667, 0.2188], ["N", 0.1667, 0.6667, 0.2322], ["N", 0.3333, 1.0, 0.2322], ["N", 0.1667, 0.1667, 0.2322], ["N", 0.3333, 0.5, 0.2322], ["N", 0.5, 0.8333, 0.2322], ["N", 0.5, 0.3333, 0.2322], ["N", 0.6667, 0.6667, 0.2322], ["N", 0.8333, 1.0, 0.2322], ["N", 0.6667, 0.1667, 0.2322], ["N", 0.8333, 0.5, 0.2322], ["N", 0.0, 0.8333, 0.2322], ["N", 1.0, 0.3333, 0.2322], ["H", 0.3333, 1.0, 0.2537], ["H", 0.1667, 0.1667, 0.2537], ["H", 0.3333, 0.5, 0.2537], ["H", 0.5, 0.8333, 0.2537], ["H", 0.6667, 0.6667, 0.2537], ["H", 0.6667, 0.1667, 0.2537], ["H", 0.8333, 0.5, 0.2537], ["H", 0.0, 0.8333, 0.2537], ["H", 1.0, 0.3333, 0.2537], ["O", 0.7015, 0.8179, 0.8929], ["O", 0.681, 0.0604, 0.7885], ["O", 0.8067, 0.5242, 0.6793], ["Ti", 0.2724, 0.8341, 0.7124], ["Ca", 0.0046, 0.2576, 0.9209], ["Ti", 0.8904, 0.9017, 0.8898], ["O", 0.1047, 0.7755, 0.7329], ["O", 0.307, 0.6819, 0.7195], ["Ca", 0.6479, 0.6703, 0.8483], ["O", 0.1573, 0.8024, 0.6281], ["O", 0.0736, 0.6344, 0.8294], ["O", 0.4633, 0.3449, 0.8574], ["Ca", 0.6734, 0.5442, 0.766], ["Ca", 0.1343, 0.4559, 0.8342], ["O", 0.1918, 0.3571, 0.7181], ["O", 0.7936, 0.484, 0.8342], ["O", 0.6773, 0.3571, 0.6318], ["Ti", 0.8782, 0.1533, 0.7873], ["Ti", 0.4211, 0.3662, 0.8207], ["O", 0.3114, 0.2325, 0.9109], ["O", 0.2242, 0.9557, 0.7923], ["O", 0.548, 0.5289, 0.8072], ["O", 0.8252, 0.6579, 0.9598], ["O", 0.5325, 0.3784, 0.6787], ["Ca", 0.5015, 0.1614, 0.6565], ["O", 0.9456, 0.036, 0.787], ["O", 0.4457, 0.2208, 0.8035], ["Ca", 0.0111, 0.9197, 0.8174], ["Ca", 0.5134, 0.7991, 0.7427], ["Ca", 0.7805, 0.124, 0.7125], ["O", 0.8118, 0.6613, 0.6287], ["O", 0.1509, 0.3103, 0.6289], ["O", 0.6644, 0.6808, 0.6757], ["Ti", 0.5215, 0.374, 0.8946], ["O", 0.1799, 0.3292, 0.9581], ["O", 0.8956, 0.8128, 0.8568], ["Ca", 0.2207, 0.7641, 0.7746], ["Ti", 0.1624, 0.652, 0.6456], ["Ca", 0.8519, 0.351, 0.6583], ["O", 0.3874, 0.9357, 0.741], ["O", 0.3972, 0.73, 0.9104], ["O", 0.3365, 0.1918, 0.9639], ["Ti", 0.5512, 0.912, 0.8099], ["Ti", 0.1721, 0.5013, 0.706], ["Ca", 0.1983, 0.218, 0.8696], ["O", 0.4281, 0.7783, 0.7873], ["O", 0.945, 0.8355, 0.9189], ["O", 0.9056, 0.0099, 0.7184], ["O", 0.1696, 0.8663, 0.9591], ["O", 0.5595, 0.2566, 0.9123], ["O", 0.5159, 0.5063, 0.6299], ["O", 0.3329, 0.6942, 0.6291], ["O", 0.9193, 0.793, 0.7009], ["Ti", 0.3359, 0.0467, 0.8212], ["Ti", 0.6756, 0.5463, 0.6518], ["O", 0.8214, 0.1361, 0.9597], ["O", 0.8192, 0.5277, 0.7326], ["Ca", 0.795, 0.4492, 0.9292], ["O", 0.5461, 0.3438, 0.7381], ["O", 0.9543, 0.2204, 0.6811], ["O", 0.4425, 0.4898, 0.9106], ["O", 0.5373, 0.0097, 0.6308], ["Ti", 0.003, 0.1686, 0.6474], ["Ti", 0.6875, 0.1544, 0.9389], ["O", 0.6867, 0.7316, 0.7381], ["Ca", 0.6668, 0.6728, 0.9311], ["Ti", 0.0889, 0.1614, 0.7106], ["Ti", 0.7477, 0.8103, 0.7041], ["Ca", 0.3334, 0.356, 0.658], ["O", 0.4948, 0.9983, 0.9635], ["O", 0.5647, 0.9971, 0.9164], ["O", 0.9961, 0.5623, 0.9622], ["O", 0.1742, 0.0956, 0.7331], ["O", 0.9212, 0.2732, 0.8159], ["Ti", 0.9521, 0.6491, 0.7042], ["Ti", 0.4785, 0.8336, 0.9443], ["Ti", 0.909, 0.4306, 0.7526], ["O", 0.0458, 0.5412, 0.7759], ["O", 0.2484, 0.3361, 0.8247], ["O", 0.3236, 0.1549, 0.6321], ["Ca", 0.3748, 0.136, 0.7531], ["O", 0.3338, 0.7052, 0.964], ["O", 0.1103, 0.7013, 0.6806], ["O", 0.1671, 0.4153, 0.8843], ["O", 0.6351, 0.8952, 0.7009], ["O", 0.9857, 0.091, 0.8894], ["O", 0.4195, 0.6264, 0.8597], ["O", 0.8605, 0.1796, 0.629], ["O", 0.6419, 0.8648, 0.8335], ["Ca", 0.1387, 0.9529, 0.6567], ["O", 0.8915, 0.2518, 0.7536], ["O", 0.4955, 0.481, 0.9618], ["O", 0.3509, 0.9426, 0.6817], ["O", 0.6227, 0.8164, 0.9601], ["O", 0.0172, 0.5097, 0.628], ["Ca", 0.5489, 0.8806, 0.8768], ["O", 0.9859, 0.0049, 0.6307], ["Ti", 0.6514, 0.3857, 0.7064], ["Ca", 0.36, 0.0613, 0.9317], ["Ca", 0.6909, 0.2637, 0.8175], ["Ti", 0.3423, 0.5616, 0.8924], ["O", 0.2163, 0.0458, 0.8455], ["Ca", 0.4962, 0.8478, 0.661], ["Ti", 0.3393, 0.3364, 0.944], ["O", 0.6754, 0.2421, 0.6955], ["O", 0.2064, 0.5236, 0.6699], ["O", 0.6803, 0.2904, 0.9628], ["O", 0.1436, 0.1467, 0.6757], ["O", 0.9079, 0.7142, 0.791], ["O", 0.6947, 0.5305, 0.8951], ["Ca", 0.9833, 0.8957, 0.7488], ["Ca", 0.9299, 0.6323, 0.8687], ["O", 0.4728, 0.9987, 0.8325], ["Ti", 0.0093, 0.7224, 0.9419], ["Ti", 0.9212, 0.5688, 0.8058], ["O", 0.9981, 0.4747, 0.7152], ["O", 0.8143, 0.268, 0.914], ["O", 0.0094, 0.6353, 0.9107], ["O", 0.7807, 0.4099, 0.7813]]}, "definitions": "The barrier for holes is the channel's valence edge less the insulator's, and that for electrons is the insulator's conduction edge less the channel's. By our own rule, the glass's valence edge passes over one filled level for every 20 anions, which in oxides usually puts it 0.2 to 0.7 eV under the highest, and with nitrogen can put it further. Its conduction edge passes over up to as many empty levels that are spread over fewer than ten atoms.", "run_times": ["r²SCAN and HSE06 on the channel's crystal (4 atoms): 11 s on 16 vCPUs (Intel Xeon).", "melt, quench and vibrations of the glass with PET-MAD, 6 runs (105 atoms): 1,193 to 3,010 s each on 4 vCPUs (AMD EPYC, Intel Xeon).", "r²SCAN relaxation of the glass in the DFT code, 6 runs (105 atoms): 126 to 550 s each on 16 vCPUs (AMD EPYC, Intel Xeon).", "levels of the glass in the DFT code, once with HSE06 and twice with dielectric-dependent PBE0, 6 runs (105 atoms): 254 to 736 s each on 16 vCPUs (AMD EPYC, Intel Xeon).", "melt and quench of the insulator on the channel with PET-MAD, 10 runs (287 atoms): 1,494 to 7,200 s each on 16 vCPUs (AMD EPYC).", "r²SCAN relaxation of the stack in the DFT code, 10 runs (377 atoms): 520 to 1,186 s each on 16 vCPUs (AMD EPYC, Intel Xeon)."]}